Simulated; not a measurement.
{"formula": "C8H18Cl2N2O2Zn", "space_group": "P-1", "property": "relaxed structure and formation energy", "method": {"name": "r²SCAN+rVV10", "program": "dft", "known_error": "On molecular and organic crystals with hydrogen in our tests, none with a Hubbard U, it put 14 formation energies 0.1 eV per atom below their measured enthalpies, and made volumes 5% too small, on average. Its competing phases and elements may have used any of our builds. Put on one zero, their energies agreed within 0.13 meV per atom in nine of ten, but about one magnetic run in fifty ended in another state."}, "notes": ["The hull is built from a list of measured and predicted phases of these elements, in the same method. Most of those were relaxed by a learned potential and then loosely by DFT, which in a few left the potential's cell as it was.", "The formation energy leaves out zero-point energy, which matters with so much hydrogen, and in our tests those of compounds rich in N–H bonds lay 0.06 to 0.19 eV per atom below their measured enthalpies.", "The cohesive energy is relative to free atoms, and not to free molecules.", "An organic compound can lie far above the hull and still keep, since its bonds change only over high barriers.", "The groups are judged by their atoms' distances, and leave out bonds to metals.", "A label such as N1 counts that element's sites, in the structure's order.", "The formation energy is relative to N₂ molecules, H₂ molecules, hcp Zn, graphite, O₂ molecules and Cl₂ molecules.", "Our list of phases has no other structure of this formula, so none was compared.", "In a crystal of molecules, the gap in r²SCAN+rVV10 was typically 35 to 45% narrower than by G₀W₀ in our tests."], "values": {"formation_energy_eV_per_atom": -0.371, "energy_above_hull_meV_per_atom": 162, "cohesive_energy_eV_per_atom": 4.11, "band_gap_eV": 5.37, "gap_is_direct": true, "least_direct_gap_eV": 5.37, "density_g_per_cm3": 1.72, "volume_Å3_per_atom": 9.08, "magnetic_order": "none", "covalent_groups_of_non_metals_per_formula_unit": {"C4H9NO": 2}, "dimensions_of_bonding": 0, "is_polar": false, "nearest_neighbours_Å": {"N–H": 1.03, "H–C": 1.09, "C–O": 1.42, "N–Zn": 2.03, "Zn–Cl": 2.24}, "neighbours": {"N1 and N2": "1 H at 1.03 Å, 2 C at 1.48 to 1.49 Å (C–N–C 110°) and 1 Zn at 2.03 Å", "H1, H2, H3, H4, H6, H7, H8, H9, H10, H12, H13, H14, H15, H16, H17 and H18": "1 C at 1.09 to 1.10 Å", "H5": "1 N at 1.03 Å, facing 1 Cl at 2.69 Å (N–H···Cl 136°)", "H11": "1 N at 1.03 Å, facing 1 O at 1.81 Å (N–H···O 177°)", "Zn": "2 N at 2.03 Å (116° apart) and 2 Cl at 2.24 Å [ZnN₂Cl₂ tetrahedron, angles 104 to 116°]", "C1, C2, C4 and C5": "2 H at 1.09 Å (109 to 110° apart), 1 N at 1.48 to 1.49 Å and 1 C at 1.51 to 1.52 Å (N–C–C 110°)", "C3, C6, C7 and C8": "2 H at 1.09 to 1.10 Å (108 to 109° apart), 1 O at 1.42 to 1.43 Å and 1 C at 1.51 to 1.52 Å (O–C–C 110 to 111°)", "O1 and O2": "2 C at 1.42 to 1.43 Å (111° apart)", "Cl1 and Cl2": "1 Zn at 2.24 Å"}, "lowest_mixture_of_other_formulas": [{"formula": "NH4Cl", "space_group": "P-43m", "share_of_atoms": 0.364, "formation_energy_eV_per_atom": -0.706, "structure_is_from": "the Materials Project"}, {"formula": "CH4", "space_group": "I-43m", "share_of_atoms": 0.303, "formation_energy_eV_per_atom": -0.258, "structure_is_from": "the Materials Project"}, {"formula": "C", "share_of_atoms": 0.182}, {"formula": "H2O", "space_group": "R-3", "share_of_atoms": 0.091, "formation_energy_eV_per_atom": -1.067, "structure_is_from": "the Materials Project"}, {"formula": "ZnO", "space_group": "P6_3mc", "share_of_atoms": 0.061, "formation_energy_eV_per_atom": -1.665, "structure_is_from": "the Materials Project"}], "energy_above_that_mixture_meV_per_atom": 162}, "structure": {"cell": {"a": 8.217, "b": 8.155, "c": 9.388, "alpha": 90.32, "beta": 103.83, "gamma": 100.72}, "sites": [["N", "2i", 0.1449, 0.3503, 0.1562], ["N", "2i", 0.1967, 0.8145, 0.7018], ["H", "2i", -0.0104, 0.7984, 0.5175], ["H", "2i", 0.1028, 0.1457, 0.0064], ["H", "2i", 0.0952, 0.0318, 0.7085], ["H", "2i", 0.1068, 0.6351, 0.5249], ["H", "2i", 0.1669, 0.4317, 0.077], ["H", "2i", 0.1581, 0.0993, 0.1953], ["H", "2i", 0.1659, 0.8396, 0.3338], ["H", "2i", 0.237, 0.5449, 0.3188], ["H", "2i", 0.238, 0.3389, 0.3832], ["H", "2i", 0.2871, 0.0298, 0.8438], ["H", "2i", 0.3163, 0.7845, 0.7217], ["H", "2i", 0.3327, 0.2235, 0.6432], ["H", "2i", 0.3525, 0.8336, 0.4755], ["H", "2i", 0.399, 0.2974, 0.0264], ["H", "2i", 0.4042, 0.0921, 0.0905], ["H", "2i", 0.4531, 0.0609, 0.6564], ["H", "2i", 0.475, 0.5246, 0.2044], ["H", "2i", 0.4633, 0.5196, 0.6075], ["Zn", "2i", 0.1055, 0.6643, 0.8476], ["C", "2i", 0.1177, 0.7694, 0.5439], ["C", "2i", 0.1854, 0.1893, 0.1143], ["C", "2i", 0.2252, 0.8671, 0.4506], ["C", "2i", 0.2209, 0.9976, 0.7289], ["C", "2i", 0.2637, 0.4222, 0.2969], ["C", "2i", 0.3236, 0.0889, 0.629], ["C", "2i", 0.3716, 0.2121, 0.1116], ["C", "2i", 0.4473, 0.4366, 0.2874], ["O", "2i", 0.244, 0.0426, 0.4782], ["O", "2i", 0.4784, 0.2773, 0.2513], ["Cl", "2i", 0.1427, 0.41, 0.7862], ["Cl", "2i", 0.265, 0.7652, 0.0698]], "relaxed_in": "r²SCAN+rVV10", "before_relaxation": {"source": "a measured one from the Crystallography Open Database", "space_group": "P-1", "cell": {"a": 8.318, "b": 8.34, "c": 9.539, "alpha": 90.66, "beta": 103.54, "gamma": 100.65}, "sites": [["N", "2i", 0.1376, 0.3478, 0.1575], ["N", "2i", 0.2024, 0.8125, 0.7022], ["H", "2i", 0.0046, 0.7906, 0.5262], ["H", "2i", 0.1095, 0.1501, 0.0243], ["H", "2i", 0.1114, 0.0259, 0.7209], ["H", "2i", 0.1185, 0.652, 0.5231], ["H", "2i", 0.151, 0.415, 0.091], ["H", "2i", 0.1579, 0.1142, 0.1882], ["H", "2i", 0.1704, 0.8404, 0.3525], ["H", "2i", 0.2267, 0.5247, 0.3039], ["H", "2i", 0.2449, 0.3536, 0.3715], ["H", "2i", 0.2926, 0.0281, 0.8348], ["H", "2i", 0.297, 0.791, 0.719], ["H", "2i", 0.3295, 0.1986, 0.6475], ["H", "2i", 0.3362, 0.8415, 0.4723], ["H", "2i", 0.3825, 0.2853, 0.0386], ["H", "2i", 0.3864, 0.108, 0.0903], ["H", "2i", 0.4321, 0.0584, 0.6496], ["H", "2i", 0.4589, 0.5071, 0.2085], ["H", "2i", 0.4883, 0.5232, 0.6266], ["Zn", "2i", 0.1121, 0.6643, 0.8465], ["C", "2i", 0.1225, 0.7695, 0.547], ["C", "2i", 0.179, 0.1912, 0.1176], ["C", "2i", 0.2248, 0.8686, 0.4536], ["C", "2i", 0.2246, 0.9909, 0.7303], ["C", "2i", 0.2572, 0.4207, 0.2933], ["C", "2i", 0.3211, 0.0834, 0.6299], ["C", "2i", 0.3625, 0.2123, 0.1124], ["C", "2i", 0.4381, 0.4341, 0.2821], ["O", "2i", 0.2401, 0.0387, 0.4824], ["O", "2i", 0.4698, 0.2783, 0.2481], ["Cl", "2i", 0.1431, 0.4131, 0.7858], ["Cl", "2i", 0.2648, 0.7644, 0.0661]]}}, "measured": ["Measured at 163 K: a = 8.318 Å, b = 8.340 Å, c = 9.539 Å, α = 90.66°, β = 103.54° and γ = 100.65° (Kinens et al., The Journal of organic chemistry, 2018; COD 4035402). The relaxed volume is 5.0% smaller. In the measured cell, the relaxed fractional coordinates put every atom but H within 0.08 Å of its measured place, and every H within 0.24 Å. A measured place of H is often rough, above all where it was found with X-rays, which hardly see H and put it too near the atom that it is bonded to."], "notes_on_the_results": {"notes": ["DFT reaches this structure both by itself and after a learned potential has taken the relaxation's first steps. No distortion of lower symmetry was looked for, except any that an order of spins or orbitals brings, so the crystal may be unstable against one.", "Its volume ends 5% smaller than in the measured structure from which it began. The calculation leaves out thermal and zero-point expansion.", "The strongest bonds, judged by their lengths, form separate ZnC₈O₂N₂H₁₈Cl₂ groups, and the shortest contact between those is H–O at 1.81 Å. Between atoms other than H it is N–O at 2.84 Å.", "No moments survive from a start with parallel spins.", "The band gap is direct, at Γ."]}, "run_times": {"relaxation_and_ground_state": ["The learned potential PET-MAD, first guess at the structure, which DFT may not use (66 atoms): 54 s on 4 vCPUs (AMD EPYC).", "r²SCAN+rVV10 single point, 2 runs (66 atoms, 18 k-points, spin-polarised): 15 s each on 16 vCPUs (AMD EPYC).", "r²SCAN+rVV10 relaxation, 4 runs (66 atoms): from 13 s (12 k-points, 5 steps) to 32 s (18 k-points, 13 steps) on 16 vCPUs (AMD EPYC), summing to 88 s.", "r²SCAN+rVV10 single point with band energies, 2 runs (66 atoms, 18 k-points): 7 s (bands at 7 k-points) and 32 s (bands at 96 k-points) on 16 vCPUs (AMD EPYC).", "Together these used 45 vCPU-minutes."]}}